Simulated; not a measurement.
{"fragment": "H2O", "formula": "H2O", "covered_by": "F*, 14 in the cell, or 12.8 a nm²", "face": "Ir(211)", "about": "Part of a network of reactions for the thermal atomic layer deposition of Ir on itself. The slab was cut from the crystal at rev-vdW-DF2's lattice (a = 3.859 Å), and is 8.5 Å thick, with its lowest 50% of atoms held. It has (111) terraces three atoms wide, between (100) steps. In rev-vdW-DF2's tests of this slab with Cl, CO and an adatom, a finer k-mesh than the energies' moved an energy of adsorption by up to 0.008 eV (0.4%), a wider cell (where the site was the same) by 0.009 eV (0.5%), and more held layers by 0.02 eV (1.2%), where the percentages are of those energies' mean size.", "method": "Plane-wave PAW DFT in our DFT code. rev-vdW-DF2 made the structures and vibrations, from starts that learned potentials proposed, and r²SCAN+rVV10, optB88-vdW and RPBE are single points on those structures. optB88-vdW is close kin to rev-vdW-DF2, so their agreement shows little. RPBE has no dispersion, so it binds large fragments too weakly, to the slab and to each other. A star marks what is adsorbed. Energies are electronic, with no zero-point energy unless they say so. PET-MAD ran with D3 dispersion. The slab is Ir72, with its lowest 36 atoms held, in a cell of 1.09 nm² by 25 Å, with a dipole correction. Its k-mesh is 2×2 shifted for structures and 3×3 shifted for energies, which are extrapolated from a Gaussian smearing of 0.2 eV. Each energy had a search for lower electronic states. rev-vdW-DF2's also tested for a magnet, and the other methods have spin only where it found one. In a bond or a structure the slab's atoms are marked (s) and the layer's (l), and z is from the slab's highest atom under the layer alone. Atoms count as bonded within 1.22 times the sum of their covalent radii plus 0.1 Å, and hollows of different stacking aren't told apart. Wavenumbers are with the slab held still, so by the reduced mass the stretch of a bond to one of its atoms is too low, by up to about half where that atom is much the lighter. The layer is held still too, so the stretch of a heavy atom's bond to one of its light atoms can be several times too low. The layer's copies are spectators, and whatever the equation names is added to them. Every structure has that same count, which stay whole on the slab but are arranged anew, and its energy is taken against the layer alone, as its own search arranged it, which needn't be the lowest way. What is added can squeeze the spectators into the rest of a small cell, which can cost more than on a wide face at this coverage. Only a metal atom that is added, bare or in a complex, may bond to spectators, and not if one of its ligands is their like. Any other bond to one counts as another species, and so as another step. Whether such a layer would form, or last at a process's temperature, isn't tested here.", "the_layer_alone_in_rev-vdW-DF2": {"copies_by_their_bonds": {"F to 2 Ir": 8, "F to 1 Ir": 6}}, "known_errors": ["Against 9 binding energies of H, O and small molecules on Ru, Rh and Ir, derived from measurements, the mean absolute error was 0.33 eV (29% of the mean size) in rev-vdW-DF2, 0.49 (43%) in r²SCAN+rVV10, 0.33 (29%) in optB88-vdW and 0.29 (25%) in RPBE. In rev-vdW-DF2, all of them were too strong. RPBE's error is mostly that of NH₃ and two alkanes, which it binds too weakly or not at all. In rev-vdW-DF2, 7 differences between them of over 0.2 eV (0.61 on average) were 25% off, and 100% had the right sign. So rev-vdW-DF2 missed our pass mark (0.2 eV and 25%, with differences under 50% off and 85% right in sign). Trends between faces are barely tested. No measured case had a halogen, a precursor or a large ligand, or was on Mo or a compound.", "That check is of clean faces. Among spectators only two values were checked, water's binding among O on Ru and CO's barrier to burning among O on Rh (with 0.44 of a layer, against the measured 0.5), and the mean absolute error was 0.18 eV (20% of the mean size) in rev-vdW-DF2, 0.33 (37%) in r²SCAN+rVV10, 0.18 (21%) in optB88-vdW and 0.27 (30%) in RPBE. These are too few for a pass.", "A lower arrangement may exist. A fragment that is no step's reactant has seldom had such a start.", "Of 161 random states and tops on covered faces, a search twice as long from another seed found one lower by over 0.1 eV for 29 (18%), by 1.12 eV at most, and only a higher one for 25. It found one for 1 of the 2 that had none.", "In 14 random cases with no spin in the narrower cells, VASP's r²SCAN+rVV10 gave the saddles' heights over their two ends within 0.008 eV of this program's on average (1.0% of their mean size), and 0.04 eV at worst."], "search": "The learned potential PET-MAD relaxed 68 starts, and then 48 changes to the lowest. Some were set aside, as it bonded to a spectator (2 starts). Another learned potential relaxed the lowest again. DFT relaxed 4 of the proposed structures. The given state is from one that was taken from the path of a step.", "reaction": "H2O(g) → H2O*", "its_energy_eV": {"covered": {"rev-vdW-DF2": -1.45, "r²SCAN+rVV10": -1.38, "optB88-vdW": -1.4, "RPBE": -0.91, "range": "0.54 eV, 42% of their mean size (0.07 eV without RPBE)", "signs": "agree"}, "clean": {"rev-vdW-DF2": -0.72, "r²SCAN+rVV10": -0.9, "optB88-vdW": -0.71, "RPBE": -0.29}}, "rise_from_the_clean_face_eV": {"rev-vdW-DF2": -0.73, "r²SCAN+rVV10": -0.48, "optB88-vdW": -0.69, "RPBE": -0.62, "range": "0.25 eV, 40% of their mean size (0.25 eV without RPBE)", "signs": "agree"}, "in_rev-vdW-DF2": {"bonded": "O to 1 Ir", "bonded_on_the_clean_face": "O to 1 Ir", "bonds_to_the_slab_Å": {"O1–Ir(s)": [2.12]}, "own_bonds_Å": {"O1–H2": 1.01, "O1–H3": 1.0}, "bader_charge_e": 0.22, "bader_charges_e": {"O1": -1.06, "H2": 0.65, "H3": 0.64}, "work_function_eV": {"the_layer_alone": 7.7, "with_it": 7.88}, "wavenumbers_cm-1": "218 229 390 561 936 998 1532 3039 3152", "to_the_nearest_spectators_Å": ["H2–F(l) 1.63", "H3–F(l) 1.71", "H3–F(l) 2.42"], "structure_Å": "O1 0.00 0.00 1.22; H2 -0.78 0.60 1.46; H3 0.80 0.31 1.75; Ir(s) 0.43 0.46 -0.80; F(l) -1.96 1.64 1.05; F(l) 2.41 0.86 1.82; F(l) 0.49 2.71 1.80"}, "run_times": ["a search for a fragment's layers with the learned potential PET-MAD (98 atoms): 3,313 s on 16 vCPUs (AMD EPYC).", "anneals by molecular dynamics, and relaxations with a learned potential, and not DFT (86 atoms): 99 s on one shared H100.", "relaxations with a learned potential, and not DFT, 2 runs (86 to 89 atoms): 1 to 2 s each on one shared H100.", "rev-vdW-DF2 relaxation of a slab in our DFT code, 9 runs (86 to 89 atoms): 66 to 389 s each on 16 vCPUs (AMD EPYC, Intel Xeon).", "rev-vdW-DF2 single point on a slab in our DFT code, with a search for lower electronic states, 3 runs (86 to 89 atoms): 36 to 457 s each on 16 vCPUs (AMD EPYC).", "a search for a fragment's poses with the learned potential PET-MAD (75 atoms): 208 s on 16 vCPUs (AMD EPYC).", "a search for a fragment's poses among spectators with the learned potential PET-MAD (89 atoms): 440 s on 16 vCPUs (Intel Xeon).", "r²SCAN+rVV10 single point on a slab in our DFT code, with a search for lower electronic states, 2 runs (86 to 89 atoms): 187 to 624 s each on 16 vCPUs (AMD EPYC, Intel Xeon).", "optB88-vdW single point on a slab in our DFT code, with a search for lower electronic states, 2 runs (86 to 89 atoms): 60 to 73 s each on 16 vCPUs (AMD EPYC).", "RPBE single point on a slab in our DFT code, with a search for lower electronic states, 2 runs (86 to 89 atoms): 53 to 184 s each on 16 vCPUs (AMD EPYC, Intel Xeon).", "rev-vdW-DF2 force constants of an adsorbate by finite differences in our DFT code (89 atoms): 325 s on 16 vCPUs (AMD EPYC)."]}